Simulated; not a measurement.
{"title": "The residual resistivity of NiSi2 (fluorite) with F on sites of Si, 5.8 for each 100 of all its sites, which is 9% of its Si sites", "composition, at.%": {"Ni": 33.3, "Si": 60.9, "F": 5.8}, "the perfect crystal": "NiSi2 (fluorite), Fm-3m (225)", "series": ["The residual resistivity of NiSi2 (fluorite) with F on sites of Si", "The residual resistivity of NiSi2 (fluorite) with defects, about 6 for each 100 of all the crystal's sites", "The residual resistivity of silicides with F on sites of Si, about 6 for each 100 of all the crystal's sites"], "method": "The Kubo–Greenwood formula, summed by our own script on the levels and velocities of plane-wave PAW DFT in VASP 6.6.1, in r²SCAN, PBEsol and LDA, all on structures that PBEsol relaxed at 520 eV on 2×2×2 k-points. Each method has one self-consistent run on each cell, on 8 other inequivalent k-points, at 400 eV, with a Gaussian smearing of 0.1 eV and the PBE PAW datasets F, Si and Ni. These cells have no spin, since PBEsol, begun with parallel moments, had kept none over 0.15 μB by the end of its relaxation, though its iterations can lose weak ones. A periodic cell conducts perfectly by itself, so each one's conductivity, as a mean over directions, was summed with an added scattering rate η of 0.1 to 0.5 eV (a Lorentzian's half width), and fitted to 1/(ρ + aη) + cη. The result is the cells' mean ρ, and the extrapolation is our own. The atoms are at rest, so it leaves out phonons, as well as grain boundaries, surfaces, spin–orbit coupling and localisation beyond the cell.", "structures found by": "Three supercells of different shapes each had 69 Ni and 138 Si sites. In each, 12 random Si atoms were replaced by F. Each cell was shaken and relaxed on the learned potential PET-MAD, and PBEsol then relaxed its atoms and its cell. The disorder is frozen in, and wasn't annealed. We didn't calculate whether the crystal would hold so much, or would hold it in this form, so a real film may instead have other defects, clusters or a second phase.", "our tests": "We compared about 680 of our results with about 3 defects for each 100 sites, in PBEsol, with the dilute limit by another method and program, which they needn't match exactly. In hosts with ample carriers, about 530 defects with no spin gave a median of 0.99 times that limit, with four fifths between 0.78 and 1.22 times, and all between 0.3 and 2.5. Another 70 weak scatterers, whose limit is under 5 µΩ·cm, gave 0.8 to 2.3 times, and 34 that were run with spin 0.2 to 1.9. In semimetals and other hosts with few carriers, 46 gave 0.1 to 3.3 times. That leaves out the cases that we call unresolved and ten whose guests lay in another place, and no larger amount was compared. The functionals share these errors, so their spread is no bound on them.", "lab check": "This method narrowly passed its lab check on crystals. r²SCAN (or PBEsol, for three with moments) was off by a factor of 1.32 on average, where our limit for passing is 1.35, against the measured residual resistivities of 21 crystals with 2 to 26% of vacancies or solutes. It gave 0.6 to 1.3 times the measured value, but 3.5 times for one nitride whose perfect crystal is unstable. It put in the right order all ten pairs that differ only in amount, and whose measured values differ by over 20%. None had interstitials or exchanged atoms, and none was of NiAl, TiN, Ru, Mo, Rh or Ir.", "doubts": ["Some of these results are doubtful; see the notes after them."], "results": {"r²SCAN": {"the residual resistivity, in µΩ·cm": 150, "the same from each cell alone, µΩ·cm": [154, 155, 141], "the same from η of 0.2 to 0.6 eV, µΩ·cm": 155, "the same for the perfect crystal, which should give zero, µΩ·cm": 1.5, "states at the Fermi level, per eV and atom": 0.22, "the perfect crystal's states there": 0.26}, "PBEsol": {"the residual resistivity, in µΩ·cm": 134, "the same from each cell alone, µΩ·cm": [139, 132, 132], "the same from η of 0.2 to 0.6 eV, µΩ·cm": 138, "the same for the perfect crystal, which should give zero, µΩ·cm": 0.9, "states at the Fermi level, per eV and atom": 0.25, "the perfect crystal's states there": 0.3}, "LDA": {"the residual resistivity, in µΩ·cm": 130, "the same from each cell alone, µΩ·cm": [136, 125, 128], "the same from η of 0.2 to 0.6 eV, µΩ·cm": 133, "the same for the perfect crystal, which should give zero, µΩ·cm": 0.8, "states at the Fermi level, per eV and atom": 0.26, "the perfect crystal's states there": 0.31}}, "the methods' range, as % of their mean": 14, "the resistivity over the number of defects for each 100 of all the sites, µΩ·cm": {"r²SCAN": 26, "PBEsol": 23, "LDA": 22}, "each element's rough share of the states at the Fermi level within the atoms' spheres, in r²SCAN, %": {"Ni": 67, "Si": 30, "F": 3}, "the relaxed cells, in PBEsol": {"density, g/cm³": 4.78, "the perfect crystal's density, g/cm³": 4.87, "swelling over the perfect crystal with as many sites, % by volume (unsure by 0.5 points or more)": 0.5, "the largest principal strain of any cell against the perfect crystal, at equal volumes, % (unsure by up to 2 points)": 0.7, "rms move of the atoms from their sites, Å": 0.32, "shortest and typical distance from an atom of the first element to the nearest of the second, Å": {"F–F": [2.26, 2.8], "F–Ni": [1.91, 2.08], "F–Si": [1.65, 1.75], "Ni–Ni": [3.35, 3.66], "Ni–Si": [2.12, 2.28], "Si–Si": [2.47, 2.62]}}, "the first cell": {"vectors, Å": [[5.331, -8.095, 8.122], [-10.814, -8.168, -2.68], [8.052, -8.054, -10.826]], "atoms, Å": [["F", 0.09, -20.14, -1.39], ["F", -2.67, -12.18, -9.48], ["F", -0.37, -9.46, -6.65], ["F", 5.64, -12.02, 4.07], ["F", -0.14, -17.57, 1.3], ["F", -4.17, -6.28, -2.96], ["F", -1.31, -11.0, 1.26], ["F", 1.2, -10.75, 1.53], ["F", 1.6, -11.89, 5.52], ["F", 1.61, -12.58, 2.97], ["F", 1.27, -5.57, 1.54], ["F", 1.97, -7.14, 3.04], ["Si", 1.25, -14.84, -9.42], ["Si", 3.95, -12.09, -6.8], ["Si", 3.96, -12.1, -9.54], ["Si", 6.69, -9.36, -6.76], ["Si", 6.74, -9.41, -9.42], ["Si", -1.4, -14.84, -9.41], ["Si", 1.31, -17.52, -6.7], ["Si", 4.01, -14.77, -4.02], ["Si", 4.03, -14.82, -6.73], ["Si", 6.69, -12.06, -4.08], ["Si", 6.7, -12.14, -6.78], ["Si", -1.39, -17.56, -6.72], ["Si", -1.4, -17.62, -9.39], ["Si", 1.29, -14.82, -6.73], ["Si", 3.96, -17.52, -3.97], ["Si", 6.74, -14.73, -1.43], ["Si", 6.7, -14.78, -4.06], ["Si", 9.43, -12.06, -1.39], ["Si", 9.4, -12.1, -4.08], ["Si", 1.34, -17.48, -4.04], ["Si", 6.62, -17.51, -1.4], ["Si", 4.01, -6.76, -6.75], ["Si", 9.39, -14.81, -1.43], ["Si", 1.27, -20.25, -4.06], ["Si", 3.94, -17.55, -1.31], ["Si", 1.35, -9.37, -6.84], ["Si", -1.42, -14.81, -6.76], ["Si", 1.32, -12.18, -4.01], ["Si", 1.25, -12.12, -6.74], ["Si", 3.97, -9.44, -4.08], ["Si", 4.0, -9.43, -6.8], ["Si", -4.08, -14.94, -6.7], ["Si", -4.13, -14.9, -9.41], ["Si", -1.46, -12.15, -6.75], ["Si", 1.28, -14.83, -4.09], ["Si", 4.0, -12.1, -1.32], ["Si", 4.01, -12.09, -4.1], ["Si", 6.67, -9.41, -1.38], ["Si", 6.68, -9.42, -4.08], ["Si", -1.44, -14.88, -4.06], ["Si", 1.29, -17.47, -1.39], ["Si", 3.86, -14.94, 1.31], ["Si", 3.96, -14.76, -1.39], ["Si", 6.67, -12.14, 1.33], ["Si", 6.74, -12.08, -1.34], ["Si", -1.48, -17.54, -1.42], ["Si", -1.47, -17.5, -4.06], ["Si", 1.29, -14.84, -1.32], ["Si", 6.74, -14.83, 1.23], ["Si", -6.93, -12.23, -6.69], ["Si", 9.24, -12.27, 1.54], ["Si", -3.74, -9.62, -6.61], ["Si", -4.18, -12.25, -6.74], ["Si", -1.49, -9.44, -4.01], ["Si", 1.25, -6.72, -4.09], ["Si", -1.48, -12.19, -4.02], ["Si", 1.3, -9.39, -1.38], ["Si", 1.27, -9.45, -4.02], ["Si", 3.99, -6.71, -1.38], ["Si", 3.85, -6.76, -3.98], ["Si", -4.09, -12.17, -4.06], ["Si", -1.52, -14.85, -1.37], ["Si", 1.07, -12.45, 1.3], ["Si", 1.3, -12.2, -1.43], ["Si", 4.05, -9.35, 1.34], ["Si", 3.98, -9.42, -1.33], ["Si", -4.15, -14.85, -1.39], ["Si", -4.17, -14.87, -4.09], ["Si", -1.47, -12.25, -1.39], ["Si", 1.2, -14.94, 1.34], ["Si", 3.93, -12.21, 3.89], ["Si", 4.03, -12.11, 1.32], ["Si", 6.82, -9.42, 4.06], ["Si", 6.71, -9.4, 1.37], ["Si", -1.54, -14.9, 1.31], ["Si", -6.81, -9.53, -4.02], ["Si", -4.17, -9.47, -4.01], ["Si", -1.37, -6.75, -1.31], ["Si", -1.38, -6.72, -4.13], ["Si", 1.3, -4.02, -1.23], ["Si", -4.16, -12.17, -1.33], ["Si", -1.66, -9.36, 1.53], ["Si", -1.41, -9.42, -1.42], ["Si", 1.22, -7.34, 1.48], ["Si", 1.23, -6.74, -1.34], ["Si", -6.78, -12.19, -1.32], ["Si", -6.93, -12.2, -4.04], ["Si", -4.13, -9.49, -1.31], ["Si", 1.3, -9.36, 4.12], ["Si", 4.14, -6.75, 4.19], ["Si", 4.1, -6.67, 1.31], ["Si", -4.07, -12.22, 1.45], ["Si", -1.44, -14.94, 4.14], ["Si", 4.0, -9.45, 6.86], ["Si", 4.08, -9.33, 4.13], ["Si", -4.05, -14.94, 4.17], ["Si", -4.08, -14.91, 1.42], ["Si", -1.43, -12.28, 4.11], ["Si", -9.39, -9.51, -3.97], ["Si", -6.77, -6.84, -1.25], ["Si", -6.84, -9.57, -1.26], ["Si", 3.97, -14.81, -9.43], ["Si", -4.15, -6.73, -1.29], ["Si", 6.68, -12.08, -9.42], ["Si", -1.28, -3.95, -1.22], ["Si", -9.48, -9.6, -1.26], ["Si", -4.12, -9.51, 1.42], ["Si", 6.69, -14.78, -6.69], ["Si", -1.45, -6.75, 1.39], ["Si", 9.45, -12.09, -6.71], ["Si", 1.29, -17.55, -9.38], ["Si", 3.99, -20.32, -6.59], ["Si", 6.72, -17.58, -4.05], ["Si", -1.43, -9.59, 4.18], ["Si", 9.39, -14.82, -4.12], ["Si", 1.31, -20.27, -6.66], ["Si", -6.69, -12.18, 1.5], ["Si", 3.94, -17.47, -6.62], ["Si", 6.68, -20.26, -4.02], ["Si", 3.96, -9.42, -9.47], ["Si", 9.37, -17.51, -4.08], ["Si", 12.04, -14.79, -1.32], ["Si", 12.1, -14.8, -4.0], ["Si", 3.97, -20.27, -3.94], ["Si", -1.4, -14.9, -12.05], ["Si", 1.21, -12.15, -9.46], ["Ni", -0.07, -16.27, -10.72], ["Ni", 2.59, -13.53, -10.74], ["Ni", 5.37, -10.68, -10.72], ["Ni", 0.0, -18.89, -7.99], ["Ni", 2.64, -16.17, -8.05], ["Ni", 5.27, -13.43, -8.09], ["Ni", 8.01, -10.72, -8.02], ["Ni", 2.65, -18.88, -5.35], ["Ni", 5.32, -16.16, -5.31], ["Ni", 8.01, -13.4, -5.36], ["Ni", 5.33, -18.85, -2.74], ["Ni", 8.01, -16.15, -2.72], ["Ni", 10.72, -13.45, -2.73], ["Ni", -2.78, -13.59, -10.82], ["Ni", -2.73, -16.26, -8.06], ["Ni", -0.03, -13.53, -8.05], ["Ni", 2.59, -10.76, -8.11], ["Ni", 5.33, -8.07, -8.14], ["Ni", -0.07, -16.18, -5.4], ["Ni", 2.67, -13.47, -5.41], ["Ni", 5.34, -10.74, -5.46], ["Ni", -0.06, -18.74, -2.88], ["Ni", 2.64, -16.08, -2.73], ["Ni", 5.36, -13.37, -2.71], ["Ni", 8.04, -10.73, -2.73], ["Ni", 5.38, -15.99, -0.21], ["Ni", 8.13, -13.44, -0.07], ["Ni", 5.27, -5.62, -5.23], ["Ni", -2.85, -10.84, -8.13], ["Ni", -2.78, -13.56, -5.37], ["Ni", -0.07, -10.94, -5.21], ["Ni", 2.61, -8.13, -5.42], ["Ni", -2.86, -16.18, -2.76], ["Ni", -0.08, -13.57, -2.73], ["Ni", 2.68, -10.79, -2.72], ["Ni", 5.3, -8.11, -2.73], ["Ni", -0.16, -16.1, -0.16], ["Ni", 2.64, -13.44, 0.01], ["Ni", 5.38, -10.74, -0.02], ["Ni", 5.31, -13.65, 2.47], ["Ni", 8.06, -10.75, 2.6], ["Ni", -5.49, -10.96, -5.29], ["Ni", -2.83, -8.07, -5.33], ["Ni", -5.45, -13.49, -2.78], ["Ni", -2.82, -10.84, -2.67], ["Ni", -0.06, -8.07, -2.74], ["Ni", 2.56, -5.42, -2.65], ["Ni", -2.88, -13.55, -0.03], ["Ni", -0.05, -10.87, -0.35], ["Ni", 2.7, -8.02, -0.03], ["Ni", -2.79, -16.23, 2.78], ["Ni", -0.29, -13.69, 2.63], ["Ni", 2.86, -10.58, 2.79], ["Ni", 5.41, -8.02, 2.7], ["Ni", 5.39, -10.63, 5.55], ["Ni", -8.13, -10.87, -2.61], ["Ni", -5.56, -8.27, -2.57], ["Ni", -2.41, -5.26, -2.6], ["Ni", -5.44, -10.83, 0.08], ["Ni", -2.77, -8.14, -0.02], ["Ni", -0.11, -5.42, 0.04], ["Ni", -5.37, -13.58, 2.87], ["Ni", -2.95, -10.83, 2.94], ["Ni", -0.36, -8.21, 2.8], ["Ni", 2.94, -5.28, 2.86], ["Ni", -2.79, -13.62, 5.57], ["Ni", -0.04, -10.85, 5.45], ["Ni", 2.75, -8.09, 5.54], ["Ni", -2.72, -16.21, -13.43]]}, "notes_on_the_results": {"doubts": ["In the relaxation up to 13 of a cell's atoms on sites moved by over 0.6 Å, so many of its defects may have changed their form, and the name says only how they began.", "A relaxation stopped early, with forces of up to 0.17 eV/Å and pressures of up to 0.2 GPa."]}, "run_times": ["relaxations with the learned potential PET-MAD, and not DFT, 4 runs (207 atoms): 50 to 251 s each on 4 vCPUs (AMD EPYC).", "PBEsol test for moments, in VASP, 4 runs (207 atoms): 1,565 to 2,061 s each on 32 vCPUs (AMD EPYC, Intel Xeon).", "PBEsol relaxation, in VASP, 11 runs (207 atoms): 617 to 8,677 s each on 32 vCPUs (AMD EPYC, Intel Xeon).", "r²SCAN single point with optical matrix elements, in VASP, 6 runs (207 atoms): 1,464 to 3,441 s each on 32 vCPUs (AMD EPYC, Intel Xeon).", "PBEsol single point with optical matrix elements, in VASP, 6 runs (207 atoms): 966 to 3,937 s each on 32 vCPUs (AMD EPYC, Intel Xeon).", "LDA single point with optical matrix elements, in VASP, 6 runs (207 atoms): 966 to 2,936 s each on 32 vCPUs (AMD EPYC, Intel Xeon)."]}